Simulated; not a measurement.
{"formula": "Sn2SiF8", "space_group": "C2/m", "property": "effective masses", "method": {"name": "r²SCAN+rVV10 without spin–orbit coupling or phonons, as the bare bands' conductivity masses, averaged over each edge's carriers at 300 K", "program": "The DFT code and BoltzTraP2 26.3.1", "known_error": "We have no test on bands as narrow as its holes', whose masses depend strongly on the functional, and whose real carriers often hop as small polarons, while in our tests the electrons' masses of 12 semiconductors were 8% off HSE06's."}, "notes": ["The layers lie in the ab plane.", "A carrier's mass is the harmonic mean over directions.", "The distance to the next band is the least at one k-point, among the states within 0.1 eV of the edge.", "Spin–orbit coupling on its heavy atoms can change the masses markedly.", "Coordinates of k are in the reciprocal axes of the conventional cell.", "The remaining notes are on the crystal's structure and ground state.", "The gap of a halide in r²SCAN+rVV10 is typically 25 to 35% too narrow, by our tests."], "structure": {"cell": {"a": 9.363, "b": 6.965, "c": 5.282, "beta": 105.7}, "sites": [["Sn", "4i", 0.3515, 0, 0.7142], ["Si", "2a", 0, 0, 0], ["F", "4i", 0.1092, 0, 0.7936], ["F", "4i", 0.402, 0, 0.1254], ["F", "8j", 0.1086, 0.1716, 0.1867]], "relaxed_in": "r²SCAN+rVV10", "starting_structure": "a calculated one from the Alexandria database"}, "values": {"electron_mass_mₑ": 1.6, "electron_masses_by_direction_mₑ": {"along c": 0.62, "along b": 6.1, "normal to the bc plane": 7.2}, "electron_mass_within_layers_mₑ": 5.1, "electron_density_of_states_mass_mₑ": 3.3, "effective_density_of_conduction_states_at_300_K_per_cm3": 1.5e+20, "conduction_bottom_at": "zone-boundary point k = (1, 0, −0.5)", "distance_to_the_next_conduction_band_eV": 0.48, "hole_mass_mₑ": 3.1, "hole_masses_by_direction_mₑ": {"at 19° from the normal to the ab plane": 1.4, "along b": 5.8, "at 19° from a": 18}, "hole_mass_within_layers_mₑ": 6.8, "hole_density_of_states_mass_mₑ": 9.5, "effective_density_of_valence_states_at_300_K_per_cm3": 7.3e+20, "valence_top_at": "near k = (0.76, 0.27, −0.43)", "distance_to_the_next_valence_band_eV": 0.31}, "ground_state": {"method": "r²SCAN+rVV10", "program": "dft", "energy_above_hull_meV_per_atom": 24, "magnetic_order": "none"}, "run_times": {"this_property": ["r²SCAN+rVV10 single point with band energies, 5 runs (11 atoms, 60 k-points): from 6 s (bands at 97 k-points) to 16 s (bands at 320 k-points) on 16 vCPUs (AMD EPYC), summing to 62 s.", "r²SCAN+rVV10 single point with band energies (11 atoms, 60 k-points, bands at 1 k-point): 6 s on 4 vCPUs (AMD EPYC).", "BoltzTraP2, band interpolation and Boltzmann transport (11 atoms, 3 bands, 605 irreducible k-points): 6 s on 4 vCPUs (Intel Xeon).", "Together these used 17 vCPU-minutes."]}}